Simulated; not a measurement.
{"formula": "RbAg2IrCl8", "space_group": "P-1", "property": "magnetic ground state among collinear orders", "method": {"name": "r²SCAN+rVV10", "program": "The DFT code, and the DFT code for spin–orbit coupling, in r²SCAN's locally collinear form", "known_error": "On oxides and halides that come out as metals without a U in our tests, it told rightly whether a magnet has a net moment or is an antiferromagnet in 25 of 44, and gave moments to 32 of 38 that have no magnetic order. Its competing phases and elements may have used any of our builds. Put on one zero, their energies agreed within 0.13 meV per atom in nine of ten, but about one magnetic run in fifty ended in another state."}, "notes": ["The moments are spins alone, and a site's is that within a sphere whose radius is about 0.4 of its atom's shortest bond. That holds only a third to three quarters of a 4d or 5d ion's spin.", "A label such as Cl1 counts that element's sites, in the structure's order.", "The values with spin–orbit coupling rest on a further run, with no atom moved and the spins started along c. All the others leave it out.", "Without a U, r²SCAN+rVV10 can turn an insulating oxide or halide with moments into a metal.", "The magnetic orders were compared without spin–orbit coupling, which is strong on Ir, and can change which is lowest.", "r²SCAN+rVV10 can give a metal moments that are too large, or that the real one lacks, and can choose the wrong order."], "caution": "Some of these results are doubtful; see the notes after them.", "values": {"magnetic_order": "ferromagnetic", "kind_of_order_is_decided_in_this_method": true, "net_moment_μB_per_formula_unit": 1.99, "magnetisation_T": 0.078, "site_moments_μB": {"Ag": 0.24, "Ir": 0.42, "Cl1": 0.03, "Cl2": 0.07, "Cl3": 0.11, "Cl4": 0.21}, "spin_polarisation_at_fermi_level_percent": -77, "with_spin_orbit": {"sizes_of_spin_moments_μB": {"Ag": 0.16, "Ir": 0.07, "Cl": {"from": 0.02, "to": 0.16}}, "net_spin_moment_μB_per_formula_unit": 0.77}, "without_it_on_the_same_k_points": {"sizes_of_spin_moments_μB": {"Ag": 0.24, "Ir": 0.42, "Cl": {"from": 0.03, "to": 0.21}}, "net_spin_moment_μB_per_formula_unit": 1.99}, "list_of_orders": [{"order": "parallel spins", "energy_meV_per_magnetic_atom": 0}, {"order": "spins opposed in none of the Ag–Ir pairs at 3.46 Å, none of the Ag–Ag pairs at 3.64 Å, none of the Ag–Ir pairs at 4.11 Å and all of the Ag–Ag pairs at 6.14 Å", "energy_meV_per_magnetic_atom": 3.5}, {"order": "spins opposed in none of the Ag–Ir pairs at 3.46 Å, all of the Ag–Ag pairs at 3.64 Å, none of the Ag–Ir pairs at 4.11 Å and none of the Ag–Ag pairs at 6.14 Å", "energy_meV_per_magnetic_atom": 4.4}, {"order": "spins opposed in all of the Ag–Ir pairs at 3.46 Å, none of the Ag–Ag pairs at 3.64 Å, none of the Ag–Ir pairs at 4.11 Å and none of the Ag–Ag pairs at 6.14 Å (0.2 μB on Ir)", "energy_meV_per_magnetic_atom": 11.2}]}, "structure": {"cell": {"a": 6.268, "b": 6.226, "c": 7.847, "alpha": 77.23, "beta": 84.95, "gamma": 86.08}, "sites": [["Rb", "1a", 0, 0, 0], ["Ag", "2i", 0.466, 0.5316, 0.2258], ["Ir", "1g", 0, 0.5, 0.5], ["Cl", "2i", 0.0544, 0.5464, 0.7801], ["Cl", "2i", 0.1928, 0.8099, 0.3769], ["Cl", "2i", 0.317, 0.2851, 0.5081], ["Cl", "2i", 0.4869, 0.2168, 0.0652]], "relaxed_in": "r²SCAN+rVV10", "starting_structure": "a calculated one from the Alexandria database"}, "ground_state": {"method": "r²SCAN+rVV10", "program": "The DFT code, and the DFT code for spin–orbit coupling, in r²SCAN's locally collinear form", "energy_above_hull_meV_per_atom": 45}, "notes_on_the_results": {"notes": ["By their coarse meshes of k-points, the list's energies can be several meV off.", "The polarisation is averaged over about 0.1 eV, and is negative since it favours the minority spin.", "The crystal's relaxation moved far from the starting structure.", "This is the lowest state found from 23 collinear starts. The list's distances and energies, per Ag or Ir atom, are from rougher runs with fewer k-points, on the structure relaxed from parallel spins. With the full k-points, and relaxed only where that promised a gain, the best other state lies 4.3 meV per Ag or Ir atom higher. The list leaves out further states, from +6.0 up.", "The majority spin has a gap of 2.41 eV, with the Fermi level within 0.05 eV of its lower edge.", "Spin–orbit coupling takes the ground state's density of states at the Fermi level from 0.44 to 0.32 per eV per atom.", "The run with the coupling was started afresh, and also from larger moments. The starts ended within 0.1 meV per atom of each other, and the first is given. With the coupling, single spins ended up to 136° from their starting order and axis, so its changes include that. The spins' common axis was held where it started, and another may be lower in energy.", "With spin–orbit coupling, Ir's spin density can point many ways within each atom, and r²SCAN has no unique form for that. The run with it takes the locally collinear form, which follows the spin's direction at each point. The gap and Ir's spin can depend strongly on that choice, and on the code. The projected form, which is the DFT code's default and takes only the spin along one axis, tends to give narrower gaps, and the multicollinear form wider ones. None is known to be the most accurate.", "The integral of the spin density's size, whatever its direction, is 1.70 μB per formula unit with the coupling and 2.12 without it."]}}